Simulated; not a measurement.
{"formula": "KZn2PuCl8", "space_group": "R-3", "property": "magnetic ground state among collinear orders", "method": {"name": "r²SCAN+rVV10", "program": "dft", "known_error": "On compounds of Ce, Yb and the actinides in our tests, it told rightly whether a magnet has a net moment or is an antiferromagnet in 29 of 41, and gave moments to 30 of 43 that have no magnetic order."}, "notes": ["The moments are spins alone, and a site's is that within a sphere whose radius is about 0.4 of its atom's shortest bond.", "The values with spin–orbit coupling rest on a further run, with no atom moved and the spins started along c. All the others leave it out. A small change in an actinide's spin doesn't show that the coupling matters little.", "A partly filled 5f shell has several states in r²SCAN, and a calculation can end in one that is up to 0.1 eV per atom above the lowest, with another gap and another ranking of the magnetic orders.", "The moments on plutonium are the spins alone, without the orbital moment, which opposes the spin and is usually as large or larger. The real moments on plutonium, and their order, may be quite different, or they may vanish. With five 5f electrons plutonium's real moment is about 1 μB at most, and with six it is zero, so a larger spin here doesn't mean a larger real moment.", "r²SCAN puts the filled 5f levels of plutonium too high and the empty ones too low, so the real gap may be much wider than r²SCAN's, as it was by 1.5 to 2 eV in our tests of three dioxides.", "With spin–orbit coupling a gap in r²SCAN+rVV10 is usually too narrow, so it needn't be nearer the real one than the gap without."], "caution": "Some of these results are doubtful; see the notes after them.", "values": {"magnetic_order": "ferromagnetic", "kind_of_order_is_decided_in_this_method": false, "net_moment_μB_per_formula_unit": 5.0, "magnetisation_T": 0.18, "site_moments_μB": {"Pu": 4.72}, "with_spin_orbit": {"sizes_of_spin_moments_μB": {"Pu": 4.56}, "net_spin_moment_μB_per_formula_unit": 4.86}, "without_it_on_the_same_k_points": {"sizes_of_spin_moments_μB": {"Pu": 4.72}, "net_spin_moment_μB_per_formula_unit": 5.0}, "list_of_orders": [{"order": "spins opposed in 2/3 of the Pu–Pu pairs at 6.29 Å and 1/3 at 9.98 Å", "energy_meV_per_magnetic_atom": -0.1}, {"order": "spins opposed in none of the Pu–Pu pairs at 6.29 Å and all at 9.98 Å", "energy_meV_per_magnetic_atom": -0.1}, {"order": "parallel spins", "energy_meV_per_magnetic_atom": 0}, {"order": "spins opposed in 2/3 of the Pu–Pu pairs at 6.29 Å and 2/3 at 9.98 Å", "energy_meV_per_magnetic_atom": 0.1}]}, "structure": {"cell": {"a": 6.332, "c": 27.511}, "sites": [["K", "3a", 0, 0, 0], ["Zn", "6c", 0, 0, 0.2564], ["Pu", "3b", 0, 0, 0.5], ["Cl", "6c", 0, 0, 0.3356], ["Cl", "18f", 0.0088, 0.3206, 0.8918]], "relaxed_in": "r²SCAN+rVV10", "starting_structure": "a calculated one from the Alexandria database"}, "ground_state": {"method": "r²SCAN+rVV10", "program": "dft", "energy_above_hull_meV_per_atom": 63}, "notes_on_the_results": {"notes": ["By their coarse meshes of k-points, the list's energies can be several meV off.", "The lowest orders that were compared lie within 1 meV per magnetic atom of each other, so in this method the crystal would order only below about 10 K, if at all, unless other pairs of spins couple more strongly.", "The magnetic order is undecided, since the lowest states are too close to rank with confidence. One of them has opposed spins and no net moment, and the values are for another.", "This is the lowest state found from eight collinear starts. The list's distances and energies, per Pu, are from rougher runs with fewer k-points, on the structure to which parallel spins first relaxed. With the two compared states relaxed and with the full k-points, the best other state lies 0.2 meV per Pu higher.", "Parallel spins gain 19.6 meV per Pu by a distortion that changes the crystal's symmetry, to which an opposed order led, and the comparison allows for that. Much of that gain may come from another filling of the f orbitals, and not from the atoms' moves.", "A distortion to a lower symmetry strains the crystal by up to 0.3% and shifts atoms by up to 0.01 Å, which is averaged out in the structure that is given. Before that averaging, Pu has 6 Cl (4 at 2.72 and 2 at 2.75 Å)."]}}